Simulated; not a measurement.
{"formula": "LaIn3Te4", "space_group": "R-3m", "property": "optical response and colour of a metal", "method": {"name": "r²SCAN+rVV10", "program": "dft", "known_error": "In our tests on 21 metals, its reflectance near 633 nm missed the measured one by 4 percentage points in the median, but by 19 to 28 in copper, TiN and AuAl₂, and in an earlier test by 38 in VN."}, "notes": ["The spectrum is that of independent particles, without local fields or spin–orbit coupling. The free electrons' damping isn't calculated, but taken as 0.1 eV. The transitions between bands are smeared by 0.1 eV, and their lifetimes, which would smooth peaks and dips, are left out.", "A reflectance is a flat surface's at normal incidence, and the colour is that of its mirror reflection in daylight. They and ε are means over polarisations. The film is free-standing and has that mean ε, and the sunlight is AM1.5G. The sphere is far smaller than the wavelength, and a value for a range is a mean over photon energy. The dip is the lowest clear local minimum from 390 to 750 nm, and its place is only rough.", "r²SCAN+rVV10 misplaces the f levels of La, so the transitions from or to them are unreliable.", "The lowest plasmon is taken as the first energy at which ε₁ rises through zero with an ε₂ under 2, or under 5 if that zero is sharp. The strongest peak of energy loss can lie far higher. Over 8 eV ε₁ often grazes zero, so the plasmon can be many eV wide, and another zero could have counted. Its energy hasn't been tested against measurement."], "values": {"unscreened_plasma_energy_of_free_electrons_eV": 1.57, "least_unscreened_plasma_energy_over_polarisations_eV": 0.71, "polarisation_of_plasmon_and_onset": "across c", "lowest_plasmon_eV": 13.59, "interband_onset_eV": null, "reflectance_percent": {"450 nm": 50, "550 nm": 42, "633 nm": 38, "650 nm": 36}, "permittivity_at_633_nm": {"ε1": 14, "ε2": 7.6}, "dip_in_reflectance": {"wavelength_nm": 720, "reflectance_percent": 32}, "interband_ε2": {"0.5 eV": 17, "0.75 eV": 21, "1 eV": 14, "1.25 eV": 11, "1.5 eV": 11, "2 eV": 8.4, "3 eV": 23, "5 eV": 6.8}, "colour_CIELAB": {"L*": 71, "a*": -1, "b*": -9, "C*": 9}, "sunlight_absorbed_by_an_opaque_piece_percent": 58, "daylight_through_a_10_nm_film_percent": 31, "width_of_hyperbolic_range_eV": 0.0, "absorption_of_a_small_sphere_in_water_um2_per_um3": {"400 to 700 nm": 7.5, "700 to 1350 nm": 5.4}, "mean_interband_ε2_from_800_to_2500_nm": 16}, "structure": {"cell": {"a": 4.484, "c": 45.494}, "sites": [["La", "3a", 0, 0, 0], ["In", "3b", 0, 0, 0.5], ["In", "6c", 0, 0, 0.2444], ["Te", "6c", 0, 0, 0.1297], ["Te", "6c", 0, 0, 0.3753]], "relaxed_in": "r²SCAN+rVV10", "starting_structure": "a calculated one from the Alexandria database"}, "ground_state": {"method": "r²SCAN+rVV10", "program": "dft", "energy_above_hull_meV_per_atom": 118, "magnetic_order": "none"}, "notes_on_the_results": {"notes": ["The free electrons' plasma energy is 1.57 eV (1.9 across c and 0.7 along c). The plasmon is given for light polarised across c, where the crystal conducts best. That polarisation's ε₁ first rises through zero at 0.31 eV, but with an ε₂ of 13 that is too damped to count as a plasmon. The lowest zero that is sharp, or has little loss, is the plasmon at 13.59 eV.", "Up to 8 eV, the mean ε₂ of the transitions between bands has local peaks of 23 at 0.7 eV and 24 at 2.9 eV. For light polarised across c, the ε₂ of the transitions between bands is already over 1 at 0.3 eV, the lowest energy that is looked at, so no onset is given. A clear window, in which it stays under 1 just above the plasmon, is looked for only where the plasmon lies under 5 eV.", "Between 0.5 and 5 eV, a small sphere of it in water absorbs with its most prominent peak at 1.56 eV, where its cross-section for each volume is 7.5 μm² per μm³ and ε is 6.4 + 10i for the polarisation that absorbs most. By 5 eV that cross-section has risen further, to 76. The sphere's plasmon needs ε₁ near −3.5 and a small ε₂.", "From 3.74 eV to 4.15 eV, ε₁ is negative for one polarisation and positive for another, and that is the widest of several such stretches. But to count as hyperbolic it has to be larger in size than ε₂ in both, and no such range is 0.05 eV wide. Within that stretch it comes nearest at 3.89 eV, where ε is −1.4 + 14i across c and 1.2 + 12i along c."]}, "run_times": {"this_property": ["r²SCAN+rVV10 single point with independent-particle optics (8 atoms, 256 k-points, 141 bands, k·p interpolation between the k-points): 80 s on 4 vCPUs (AMD EPYC)."]}}